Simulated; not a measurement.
{"formula": "Na4Sr2SiP4", "space_group": "Cc", "property": "relaxed structure and formation energy", "method": {"name": "r²SCAN", "program": "dft", "known_error": "On compounds other than oxides and halides in our tests, it missed measured formation enthalpies by 0.06 eV per atom and volumes by 1.6% on average. Its competing phases and elements may have used any of our builds. Put on one zero, their energies agreed within 0.13 meV per atom in nine of ten, but about one magnetic run in fifty ended in another state."}, "notes": ["A learned potential took the relaxation's first steps, and DFT finished it. No distortion of lower symmetry was looked for, except any that an order of spins or orbitals brings, so the crystal may be unstable against one.", "The hull is built from a list of measured and predicted phases of these elements, in the same method. Most of those were relaxed by a learned potential and then loosely by DFT, which in a few left the potential's cell as it was.", "A label such as Na1 counts that element's sites, in the structure's order.", "Our list of phases has no other structure of this formula, so none was compared.", "The relaxed crystal is itself among the listed phases, one from the Materials Project.", "The gap in r²SCAN is typically 20 to 30% too narrow, by our tests."], "values": {"formation_energy_eV_per_atom": -0.824, "energy_above_hull_meV_per_atom": 0, "cohesive_energy_eV_per_atom": 3.2, "band_gap_eV": 1.28, "gap_is_direct": true, "least_direct_gap_eV": 1.28, "density_g_per_cm3": 2.58, "volume_Å3_per_atom": 24.56, "magnetic_order": "none", "dimensions_of_bonding": 3, "is_polar": true, "nearest_neighbours_Å": {"Si–P": 2.27, "Na–P": 2.88, "Sr–P": 3.03}, "neighbours": {"Na1 and Na4": "4 P at 2.88 to 3.09 Å [NaP₄, with angles of 74 to 142°]", "Na2": "4 P at 2.88 to 3.04 Å [NaP₄, with angles of 78 to 134°]", "Na3": "6 P at 3.06 to 3.47 Å, 1 Si at 3.18 Å and 2 Na at 3.23 and 3.25 Å [NaP₆ octahedron, uneven bonds, angles 68 to 103°]", "Sr1": "6 P at 3.03 to 3.45 Å, 1 Si at 3.22 Å and 2 Na at 3.36 and 3.39 Å [SrP₆ octahedron, uneven bonds, angles 68 to 102°]", "Sr2": "6 P at 3.04 to 3.37 Å and 1 Si at 3.22 Å [SrP₆ octahedron, uneven bonds, angles 69 to 103°]", "Si": "4 P at 2.27 to 2.34 Å [SiP₄ tetrahedron, angles 105 to 113°]", "P1 and P4": "1 Si at 2.30 to 2.34 Å, 4 Na at 2.90 to 3.21 Å and 3 Sr at 3.04 to 3.20 Å", "P2": "1 Si at 2.27 Å, 5 Na at 2.88 to 3.18 Å and 2 Sr at 3.03 and 3.13 Å", "P3": "1 Si at 2.31 Å, 5 Na at 3.04 to 3.47 Å and 4 Sr at 3.09 to 3.45 Å"}, "shortest_distances_of_other_pairs_Å": {"Sr–Sr": 3.74}, "lowest_mixture_of_other_formulas": [{"formula": "Na5SiP3", "space_group": "P2_1/c", "share_of_atoms": 0.545, "formation_energy_eV_per_atom": -0.548, "structure_is_from": "the Materials Project"}, {"formula": "Sr4SiP4", "space_group": "P-43n", "share_of_atoms": 0.273, "formation_energy_eV_per_atom": -1.222, "structure_is_from": "the Materials Project"}, {"formula": "NaSrP", "space_group": "P-62m", "share_of_atoms": 0.182, "formation_energy_eV_per_atom": -0.989, "structure_is_from": "the Materials Project"}], "energy_above_that_mixture_meV_per_atom": -12}, "structure": {"cell": {"a": 9.253, "b": 16.032, "c": 7.284, "beta": 90.68}, "sites": [["Na", "4a", 0, 0.0712, 0], ["Na", "4a", 0.0854, 0.4231, 0.5352], ["Na", "4a", 0.0846, 0.2359, 0.699], ["Na", "4a", 0.301, 0.3542, 0.0236], ["Sr", "4a", 0.0038, 0.2608, 0.1962], ["Sr", "4a", 0.2892, 0.0264, 0.6943], ["Si", "4a", 0.2989, 0.1673, 0.3104], ["P", "4a", 0.0884, 0.0985, 0.4012], ["P", "4a", 0.2912, 0.3018, 0.4074], ["P", "4a", 0.2936, 0.1629, 0.9937], ["P", "4a", 0.5001, 0.0969, 0.4147]], "relaxed_in": "r²SCAN", "before_relaxation": {"source": "a calculated one from the Materials Project", "space_group": "Cc", "cell": {"a": 9.256, "b": 16.025, "c": 7.286, "beta": 90.54}, "sites": [["Na", "4a", 0, 0.0711, 0], ["Na", "4a", 0.0838, 0.4236, 0.5305], ["Na", "4a", 0.0846, 0.2361, 0.6972], ["Na", "4a", 0.3001, 0.3551, 0.0207], ["Sr", "4a", 0.0034, 0.2608, 0.1943], ["Sr", "4a", 0.2885, 0.0265, 0.6931], ["Si", "4a", 0.2985, 0.1675, 0.3088], ["P", "4a", 0.0882, 0.0987, 0.4003], ["P", "4a", 0.2908, 0.3021, 0.4055], ["P", "4a", 0.293, 0.1631, 0.9927], ["P", "4a", 0.4994, 0.0971, 0.4121]]}}, "notes_on_the_results": {"notes": ["Through its 4 to 6 P, each Na shares faces with 0 to 2 Na, 1 to 2 Sr and 0 to 1 Si, edges with 0 to 2 Na, 1 to 4 Sr and 1 Si, and corners with 9 to 12 Na (Na–P–Na 84 to 153°), 4 to 7 Sr and 1 to 2 Si. Through its 6 P, Sr1 shares faces with 4 Na and 1 Si, edges with 4 Na, 2 Sr and 1 Si, and corners with 8 Na, 8 Sr (Sr–P–Sr 127 to 144°) and 1 Si. Through its 6 P, Sr2 shares faces with 2 Na, 2 Sr and 1 Si, edges with 4 Na, 2 Sr and 1 Si, and corners with 12 Na, 4 Sr (Sr–P–Sr 128 to 144°) and 1 Si. Through its 4 P, Si shares faces with 1 Na and 2 Sr, edges with 4 Na and 2 Sr, and corners with 7 Na and 2 Sr.", "The formation energy is relative to bcc Na, fcc Sr (ferromagnetic in r²SCAN, unlike the real metal; the moments lower that metal by about 8 meV per Sr atom), diamond Si and black P (measured enthalpies usually start from red P or else from white P, which lies higher).", "No moments survive from a start with parallel spins.", "The band gap is direct, at Γ. The valence bands are as high at a point near k = (0.01, 0, 0.41), to within 0.01 eV. Here k is in the reciprocal axes of the conventional cell."]}, "run_times": {"relaxation_and_ground_state": ["The learned potential PET-MAD, first guess at the structure, which DFT may not use (22 atoms): 17 s on 4 vCPUs (AMD EPYC).", "r²SCAN single point, 2 runs (22 atoms): 39 s (24 k-points, spin-polarised) and 46 s (80 k-points) on 4 vCPUs (AMD EPYC).", "r²SCAN relaxation (22 atoms, 24 k-points, 5 steps): 3 s on one H100 GPU.", "r²SCAN single point with band energies, 3 runs (22 atoms, 24 k-points): from 18 s (bands at 11 k-points) to 63 s (bands at 49 k-points) on 4 vCPUs, summing to 1.7 min.", "Together these used 13 vCPU-minutes and 3 s of an H100."]}}